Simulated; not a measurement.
{"formula": "Ca4(CN2)N2", "space_group": "Pnma", "property": "point defect", "of": {"defect": "Ca vacancy", "site": ["Ca", "4c", 0.3764, 0.25, 0.8845]}, "method": {"name": "HSE06 supercell at one k-point, with the atoms held where r²SCAN left them after a search in PBEsol, and corrected for its size", "program": "VASP 6.6.1, with our DFT code for the band gap and the permittivities, and pydefect 0.10.1 for the correction", "known_error": "This sort of defect wasn't checked systematically, but donors' levels deeper than 0.1 eV were 0.3 eV from measured ones on average, and anion vacancies' 0.5 eV; it binds localised holes less deeply than our study in r²SCAN, by up to 2 eV in the widest gaps."}, "notes": ["VASP then ran HSE06 on six of the defect's structures and on the perfect cell, with the atoms held. Those are the states that were stable in r²SCAN or might become so, and the hybrid hasn't tested any other charge. The valence-band top is the perfect cell's highest level, moved by r²SCAN's step from its k-point to the true top, and the gap of 2.8 eV is HSE06's by our DFT code.", "At a charge of 0 or above, the vacancy's holes can bond the anions around it in many ways. So further starting structures brought those anions together, or moved one towards the empty site. The most promising new structures, if any, were also relaxed in r²SCAN, and count where it finds them clearly lower. A still lower one isn't ruled out.", "Only the nearest neighbours are listed, so longer bonds may be left out.", "The remaining notes are on the crystal's structure and ground state.", "The gap in r²SCAN is typically 20 to 30% too narrow, by our tests."], "caution": "Some of these results are doubtful; see the notes after them.", "values": {"host_band_gap_eV": 2.79, "stable_charges": [2, 1, -1, -2], "transition_levels": [{"charges": "+2/+1", "above_valence_band_eV": 0.51, "below_conduction_band_eV": 2.28}, {"charges": "+1/-1", "above_valence_band_eV": 1.19, "below_conduction_band_eV": 1.59}, {"charges": "-1/-2", "above_valence_band_eV": 1.22, "below_conduction_band_eV": 1.57}]}, "structure": {"cell": {"a": 11.414, "b": 3.555, "c": 13.841}, "sites": [["Ca", "4c", 0.1133, 0.25, 0.1718], ["Ca", "4c", 0.1403, 0.25, 0.7605], ["Ca", "4c", 0.3764, 0.25, 0.8845], ["Ca", "4c", 0.3797, 0.25, 0.46], ["C", "4c", 0.3603, 0.25, 0.0873], ["N", "4c", 0.2332, 0.25, 0.3154], ["N", "4c", 0.2672, 0.25, 0.0423], ["N", "4c", 0.4543, 0.25, 0.1318], ["N", "4c", 0.5003, 0.25, 0.6167]], "relaxed_in": "r²SCAN", "starting_structure": "a calculated one from the Materials Project"}, "ground_state": {"method": "r²SCAN", "program": "our DFT code", "energy_above_hull_meV_per_atom": 0, "magnetic_order": "none"}, "notes_on_the_results": {"notes": ["Charges from +4 to −2 were calculated, in a supercell of 108 atoms whose images lie 10.7 Å apart. There, at one mean-value k-point, away from Γ, VASP relaxed 35 defect structures with PBEsol, and then, with r²SCAN, the best at each charge that the defect held. A relaxation stops, often at its first step in the second functional, once it is predicted to gain under 4 meV more in the first or 8 meV in the second, and that gain is counted. One that runs out of steps may have up to 50 meV left. The size correction (after Kumagai and Oba) uses a static permittivity of 14.1 to 16.0 by axis. Of three sites it is on the one that is lowest at a charge of −2, by 0.35 and 0.37 eV in PBEsol. Its other charges were started only there, and on another site its levels may differ. Of the four sites that Ca has, only three were calculated.", "As the Fermi level rises through the gap, the defect's charge goes from +2 to +1, then −1, then −2. (+2/+1) lies 0.51 eV above the valence-band top and 2.28 eV below the conduction-band bottom. (+1/−1) lies 1.19 eV above the valence-band top and 1.59 eV below the conduction-band bottom. It takes more than one electron at once (negative U), and there the charge 0 lies 1.07 eV higher. (−1/−2) lies 1.22 eV above the valence-band top and 1.57 eV below the conduction-band bottom.", "Counting from the valence-band top, the study from r²SCAN's energies, in the same gap, has (+2/+1) at 0.45 eV; (+1/−1) unsettled at 1.00 eV; (−1/−2) at 1.31 eV. That study's energy at a charge of −1 isn't plain r²SCAN's, whose self-interaction tends to spread a carrier. The trapped hole's energy is taken from its orbital, as calculated in the same structure without that carrier. Not all of that study's levels are settled.", "At a charge of −2, its 5 nearest N (at first 2.38 to 2.64 Å away) move about 0.25 Å outwards, and its nearest C (at first 2.81 Å away) moves about 0.05 Å outwards. At a charge of −1, with one unpaired electron and 63% of the atoms' spin on one N, its 5 nearest N (at first 2.38 to 2.64 Å away) move about 0.2 Å outwards, and its nearest C (at first 2.81 Å away) moves about 0.05 Å outwards. At a charge of +1, with one unpaired electron and 80% of the atoms' spin on two N, one N atom nearby moves 2.4 Å, into the empty site, and then has 1 N at 1.29 Å. At a charge of +2, one N atom nearby moves 2.2 Å, and then has 1 N at 1.24 Å.", "At a charge of +1, HSE06 leaves a force of 0.7 eV/Å, net of any in the perfect cell, on an atom, so that state might gain up to some tenths of an eV by relaxing. With self-interaction taken out, the study in r²SCAN traps a hole 1.31 eV from the valence-band top, at a charge of −1. Methods can differ by half an eV or more on such a carrier, even on one structure.", "In the study in r²SCAN, the last hole at a charge of +2 is bound hardly more deeply, if at all, than one that traps itself in the perfect crystal, which gains 0.31 eV with its self-interaction avoided. So it may belong or pass to the host, and that charge may not be stable. HSE06 often makes so wide a gap too narrow, by a few tenths of an eV or, in the widest, by over 2 eV, so levels may lie further from one edge or both than is given, and one just inside the true gap may be missed."]}, "run_times": {"this_property": ["Our DFT code, r²SCAN single point (36 atoms, 20 k-points): 26 s on 4 vCPUs (Intel Xeon Platinum 8259CL).", "Our DFT code, HSE06 single point with band energies (36 atoms, 24 k-points, bands at 1 k-point): 2.7 min on 32 vCPUs (Intel Xeon).", "Our DFT code, r²SCAN single point with band energies (36 atoms, 48 k-points, bands at 4 k-points): 22 s on 4 vCPUs (AMD EPYC 9R45).", "Our DFT code, r²SCAN DFPT Γ-point phonons, permittivity and Born charges with their ground state (36 atoms, 28 k-points, further k-points of its own for the field's response): 89 s on 16 vCPUs (AMD EPYC).", "pydefect, finite-size charge corrections, 48 runs: 2 to 8 s each on 4 vCPUs, summing to 2.2 min.", "Its runs, timed or not, include those on the perfect crystal, and the semilocal search for the defect's structures."]}}